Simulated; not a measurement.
{"formula": "ScNi4In", "space_group": "F-43m", "property": "electric field gradients and quadrupole couplings", "method": {"name": "r²SCAN", "program": "our DFT code", "known_error": "In our tests on 74 crystals, 83 quadrupole couplings of various elements lay typically 10% from the measured ones, and within 25% four times in five, though small ones can be far off."}, "notes": ["The gradients are for atoms at rest. Vzz is the tensor's principal value of largest size. A coupling is the size of eQVzz/h, for the isotope's tabulated quadrupole moment Q (Stone, IAEA, INDC(NDS)-0833, 2021).", "Spin–orbit coupling is left out, which can move the gradients at and beside In. In our tests it moved some heavy elements' by next to nothing, and Bi's in Bi₂Se₃ by over half.", "The gradient at Ni is less sure than the known error says. In our repeats of gradients over 0.3 × 10²¹ V/m² that passed our other checks, our DFT code's and VASP's sizes differed by over a quarter at 17 of 48 sites of Ni and 12 of 44 of Ir, against 4% of all others."], "structure": {"cell": {"a": 6.834}, "sites": [["Sc", "4a", 0, 0, 0], ["Ni", "16e", 0.6246, 0.6246, 0.6246], ["In", "4c", 0.25, 0.25, 0.25]], "relaxed_in": "r²SCAN", "starting_structure": "a calculated one from the Materials Project"}, "values": {"sites": {"Sc": {"Vzz_1e21_V_per_m2": 0.0}, "Ni": {"Vzz_1e21_V_per_m2": -3.84, "asymmetry": 0.0, "Vzz_axis": "along ⟨111⟩", "isotope": "61Ni", "quadrupole_coupling_size_MHz": 15.0, "highest_NQR_line_MHz": 7.52}, "In": {"Vzz_1e21_V_per_m2": 0.0}}}, "ground_state": {"method": "r²SCAN", "program": "our DFT code", "energy_above_hull_meV_per_atom": 0, "magnetic_order": "none"}, "notes_on_the_results": {"notes": ["Among the atoms of Ni, Vzz lies along 4 different directions.", "By Löwdin's projections, Ni's d orbitals hold 8.88 electrons, and dxy + dx²−y² − (dxz + dyz)/2 − dz² is +0.07, with z along the axis of Vzz. These counts move charge from anions to cations, so they compare only between sites with like neighbours, and to about 0.03 electron. A positive imbalance makes Vzz more positive, but uneven p orbitals, which aren't counted, often outweigh it."]}, "run_times": {"this_property": ["Our DFT code, r²SCAN single point with electric field gradients, 2 runs (6 atoms): 20 s (13×13×13 k-mesh) and 32 s (17×17×17 k-mesh) on 4 vCPUs (AMD EPYC).", "Our DFT code, r²SCAN single point (6 atoms, 10×10×10 k-mesh): 12 s on 4 vCPUs (AMD EPYC).", "Together these used 4.3 vCPU-minutes."]}}